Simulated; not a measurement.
{"formula": "KLiThTe3", "space_group": "Cmcm", "property": "refractive index and optical absorption", "method": {"name": "r²SCAN+rVV10 by independent particles, moved to HSE06's gap, without excitons, local fields, phonons or spin–orbit coupling", "program": "dft", "known_error": "In our tests on 54 crystals with direct gaps over 1.2 eV, it missed the refractive index measured below the gap by 3% on average, while Abbe numbers were about a quarter too high, and absorption near the edge was often only half the measured."}, "notes": ["If p, d or f levels of Te form a band edge, spin–orbit coupling mixes them, which can brighten a weak or forbidden transition, though not one that parity forbids, and can shrink the spread between polarisations.", "The onsets share the error of HSE06's gap. In our tests on 150 semiconductors to which it gave 1 to 4 eV, HSE06 missed the measured gap by 0.3 eV on average, and was up to about 1 eV too narrow in ionic ones.", "Coordinates of k are in the reciprocal axes of the conventional cell.", "The remaining notes are on the crystal's structure and ground state.", "The gap in r²SCAN+rVV10 is typically 20 to 30% too narrow, by our tests.", "With spin–orbit coupling a gap in r²SCAN+rVV10 is usually too narrow, so it needn't be nearer the real one than the gap without."], "caution": "Some of these results are doubtful; see the notes after them.", "values": {"refractive_index_at_long_wavelengths": 2.57, "electronic_permittivity": 6.6, "refractive_index_at_589_nm": 2.92, "refractive_index_at_589_nm_by_polarisation": {"along a": 3.1, "along b": 2.72, "along c": 2.94}, "birefringence_at_long_wavelengths": 0.214, "birefringence_at_589_nm": 0.376, "abbe_number": null, "onset_of_direct_absorption_at_1_per_μm_eV": 2.48, "onset_above_band_gap_eV": 0.34, "onset_of_direct_absorption_at_10_per_μm_eV": 2.78, "direct_absorption_at_589_nm_per_μm": 0, "efficiency_of_an_ideal_solar_cell_0.5_μm_thick_by_direct_absorption_percent": 11.1}, "structure": {"cell": {"a": 4.563, "b": 15.062, "c": 11.871}, "sites": [["K", "4c", 0, 0.2527, 0.25], ["Li", "4c", 0, 0.5338, 0.25], ["Th", "4a", 0, 0, 0], ["Te", "4c", 0, 0.9312, 0.25], ["Te", "8f", 0, 0.3647, 0.5579]], "relaxed_in": "r²SCAN+rVV10", "starting_structure": "a calculated one from the Open Quantum Materials Database"}, "ground_state": {"method": "r²SCAN+rVV10", "program": "dft", "energy_above_hull_meV_per_atom": 0, "magnetic_order": "none"}, "notes_on_the_results": {"notes": ["Every transition is moved up by 0.26 eV, which makes the least direct gap 2.32 eV, as in HSE06. The band gap in HSE06 is 2.14 eV, and without phonons nothing is absorbed between the two.", "The transition across r²SCAN+rVV10's least direct gap, at a point near k = (0, 1, 0.14), is forbidden or nearly so: its Kane energy 2|p|²/m is under 0.01 eV. The first transition at that point whose mean Kane energy is 1 eV or more lies 0.16 eV higher.", "Some polarisation reaches 1 per μm at 2.45 eV, and at 2.65 eV all of them do, a spread of 0.20 eV. By axis, it is first reached at 2.45 eV along a, 2.55 eV along b and 2.65 eV along c.", "Up to 9 eV, the mean ε₂, smoothed by 0.1 eV, has peaks of 11 at 3.5 eV and 7.7 at 6.3 eV.", "The mean index rises by 0.5491 from 656 to 486 nm, for an Abbe number of 3.5, which doesn't count, since the crystal absorbs at or near those wavelengths.", "Sunlight (AM1.5G) offers 11.7 mA/cm² above the band gap of 2.14 eV, of which a film 500 nm thick on a mirror, with no reflection at its front, absorbs 6.6 by direct transitions. With only the radiative loss of a perfect absorber with that gap, a film's efficiency would be 11.1%.", "Spin–orbit coupling, which is left out, narrows the least direct gap by 0.23 eV, and may move the onsets by as much. The absorption at 589 nm could then be much stronger."]}, "run_times": {"this_property": ["HSE06 single point with band energies (12 atoms, 24 k-points, bands at 8 k-points): 43 s on 16 vCPUs (Intel Xeon).", "r²SCAN+rVV10 single point with independent-particle optics (12 atoms, 48 k-points, 24-point k-mesh for the optics, 166 bands, k·p interpolation between the k-points): 3.2 min on 4 vCPUs (Intel Xeon).", "r²SCAN+rVV10 single point with independent-particle optics (12 atoms, 48 k-points, 1 k-point for the optics, 49 empty bands): 55 s on 4 vCPUs (Intel Xeon).", "Together these used 28 vCPU-minutes."]}}